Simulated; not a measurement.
{"formula": "Y5CSe4", "space_group": "I4/m", "property": "relaxed structure and formation energy", "method": {"name": "r²SCAN", "program": "dft", "known_error": "On compounds other than oxides and halides in our tests, it missed measured formation enthalpies by 0.06 eV per atom and volumes by 1.6% on average. Its competing phases and elements may have used any of our builds. Put on one zero, their energies agreed within 0.13 meV per atom in nine of ten, but about one magnetic run in fifty ended in another state."}, "notes": ["A learned potential took the relaxation's first steps, and DFT finished it. No distortion of lower symmetry was looked for, except any that an order of spins or orbitals brings, so the crystal may be unstable against one.", "The hull is built from a list of measured and predicted phases of these elements, in the same method. Most of those were relaxed by a learned potential and then loosely by DFT, which in a few left the potential's cell as it was.", "In our tests the cohesive energies of 22 transition metals missed by 0.4 eV per atom on average, and a compound carries its elements' errors in proportion.", "The states at the Fermi level are averaged over about 0.1 eV.", "A label such as Y1 counts that element's sites, in the structure's order.", "The formation energy is relative to hcp Y (ferromagnetic in r²SCAN, unlike the real metal; the moments lower that metal by about 40 meV per Y atom), graphite and trigonal Se.", "Our list of phases has no other structure of this formula, so none was compared."], "values": {"formation_energy_eV_per_atom": -1.78, "energy_above_hull_meV_per_atom": 29, "cohesive_energy_eV_per_atom": 5.61, "band_gap_eV": 0.0, "states_at_fermi_level_per_eV_per_atom": 0.43, "unenhanced_sommerfeld_coefficient_mJ_per_K2_per_mol_of_atoms": 1.02, "density_g_per_cm3": 5.67, "volume_Å3_per_atom": 22.61, "magnetic_order": "none", "dimensions_of_bonding": 3, "is_polar": false, "nearest_neighbours_Å": {"Y–C": 2.47, "Y–Se": 2.85}, "neighbours": {"Y1": "2 C at 2.83 Å and 4 Se at 2.85 Å [YC₂Se₄ octahedron]", "Y2": "1 C at 2.47 Å, 5 Se at 2.85 to 3.11 Å and 2 Y at 3.50 Å [YCSe₅ octahedron, angles 80 to 98°]", "C": "6 Y (4 at 2.47 and 2 at 2.83 Å)", "Se": "6 Y at 2.85 to 3.11 Å"}, "lowest_mixture_of_other_formulas": [{"formula": "Y6CSe5", "space_group": "C2/m", "share_of_atoms": 0.8, "formation_energy_eV_per_atom": -1.849, "structure_is_by_analogy": true}, {"formula": "Y3CSe2", "space_group": "Fddd", "share_of_atoms": 0.2, "formation_energy_eV_per_atom": -1.649, "structure_is_by_analogy": true}], "energy_above_that_mixture_meV_per_atom": 29}, "structure": {"cell": {"a": 8.943, "c": 5.654}, "sites": [["Y", "2a", 0, 0, 0], ["Y", "8h", 0.2386, 0.4099, 0], ["C", "2b", 0, 0, 0.5], ["Se", "8h", 0.0925, 0.6949, 0]], "relaxed_in": "r²SCAN", "before_relaxation": {"source": "a calculated one from the Open Quantum Materials Database", "space_group": "I4/m", "cell": {"a": 8.98, "c": 5.658}, "sites": [["Y", "2a", 0, 0, 0], ["Y", "8h", 0.2402, 0.409, 0], ["C", "2b", 0, 0, 0.5], ["Se", "8h", 0.0916, 0.6939, 0]]}}, "notes_on_the_results": {"notes": ["Through its 2 C and 4 Se, Y1 shares edges with 12 Y, and corners with 6 Y (Y–C/Se–Y 170 to 180°). Through its 1 C and 5 Se, Y2 shares edges with 12 Y, and corners with 6 Y (Y–C/Se–Y 164 to 180°).", "The relaxed crystal is itself among the listed phases, one from OQMD.", "No lower state came from starting with parallel or opposed spins."]}, "run_times": {"relaxation_and_ground_state": ["The learned potential PET-MAD, first guess at the structure, which DFT may not use (10 atoms): 12 s on 4 vCPUs (Intel Xeon).", "r²SCAN single point, 8 runs (10 atoms): from 9 s (192 k-points, light settings) to 21 s (160 k-points, spin-polarised, light settings) on 4 vCPUs (AMD EPYC), summing to 2.0 min.", "r²SCAN single point, 6 runs (spin-polarised, light settings): from 10 s (10 atoms, 160 k-points) to 22 s (20 atoms, 96 k-points) on 16 vCPUs (AMD EPYC), summing to 86 s.", "r²SCAN relaxation (10 atoms, 180 k-points, 5 steps): 9 s on 16 vCPUs (AMD EPYC).", "r²SCAN single point with band energies (10 atoms, 256 k-points, bands at 191 k-points): 8 s on 16 vCPUs (AMD EPYC).", "Together these used 36 vCPU-minutes."]}}